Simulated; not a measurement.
{"series": "Wet etching of Ge(OH)F₂–OSiH₃, with 3 further water molecules", "what_changes": "the etchant", "about": "These values are gathered from the members' own records, and the series may have further members that aren't given here. A pair of members is compared in the methods that have both. The methods disagree on it if two put it in opposite orders, each by more than any stated margin, and it's otherwise too close to tell if one is within that margin. Signs are counted likewise. A percentage is null where the mean size is within the margin. Agreement between methods doesn't show that they're right.", "quantities": [{"quantity": "the free-energy barrier at 25 °C, in kJ/mol, as the largest rise from the separate reactants, their complex or an intermediate", "methods_and_checks": ["Each cluster is a free molecule, whose name gives the bond that breaks after a dash, or as atoms 1 and 2 of its SMILES, and one step's rate isn't a film's etch rate. The functionals' values are def2-TZVPD single points by PySCF 2.15.1, in SMD water unless another continuum is named, on B3LYP-D4's structures, which a learned potential proposed, and with B3LYP-D4's vibrations. Any CCSD(T) is Psi4 1.11's DLPNO, with MP2's correction to the basis limit and ωB97M-V's solvation. The separate reactants are the cluster alone, and the etchant with its waters, each at 1 mol/L but for water, which is pure. Every method's barrier is along the path whose top is the lowest found by ωB97M-V, though it may start from a minimum beside that path, and every method's highest free energy is on that same path, which needn't be the lowest by the other methods. These calculations missed their check against measurements. ωB97M-V's barriers are 13 kJ/mol (17%) off on average for molecules in water, and order 49 of 53 clearly different pairs rightly, but its differences are about as far off as the measured ones are large. Against films' etch rates it's 27 kJ/mol (30%) off for Si, Ge and their compounds, and 44 (54%) too low for metals' oxides. It orders only 24 of 35 clear pairs of films rightly, and wrongly makes nitride faster than silica in dilute HF, and Ge slower than Si in H₂O₂.", {"for": ["OH⁻", "H₃O⁺ (hydrolysis)"], "about": "Water's own path also runs in such a bath, so a barrier above water's doesn't mean that this etchant slows the step."}, {"for": ["H₃O⁺ (hydrolysis)"], "about": "H₃O⁺ has to stay beside the bond, and one of its own few waters attacks, so its barrier is probably higher than in a bath. "}, {"for": ["HF with H₃O⁺", "HCl"], "about": "The etchant's parts start together, and the cost of bringing them together from a dilute bath is left out."}], "members": [{"member": "water", "note": "Associative.", "ωB97M-V": 26.1, "r²SCAN-D4": 32.6, "LC-ωPBE-D3(BJ)": 28.1, "ωB97M-V in C-PCM": 29.5}, {"member": "OH⁻", "note": "Associative.", "ωB97M-V": 55.7, "PBE0-D3(BJ)": 54.2, "r²SCAN-D4": 41.8, "LC-ωPBE-D3(BJ)": 55.0, "ωB97M-V in C-PCM": 57.6}, {"member": "H₃O⁺ (hydrolysis)", "note": "Associative.", "PBE0-D3(BJ)": 48.7, "r²SCAN-D4": 45.7, "LC-ωPBE-D3(BJ)": 55.9, "ωB97M-V in C-PCM": 65.0}, {"member": "HF", "note": "Associative. Its record lists a doubt.", "ωB97M-V": 38.9, "PBE0-D3(BJ)": 37.0, "r²SCAN-D4": 41.0, "LC-ωPBE-D3(BJ)": 39.4, "ωB97M-V in C-PCM": 38.7}, {"member": "F⁻", "note": "Associative.", "ωB97M-V": 31.5, "PBE0-D3(BJ)": 39.2, "r²SCAN-D4": 25.7, "LC-ωPBE-D3(BJ)": 38.1}, {"member": "HF₂⁻", "note": "Associative.", "ωB97M-V": 45.6, "PBE0-D3(BJ)": 41.5, "r²SCAN-D4": 46.8, "LC-ωPBE-D3(BJ)": 44.6, "ωB97M-V in C-PCM": 42.8}, {"member": "HF with H₃O⁺", "note": "Associative. Its zero leaves out the coming together of HF and H₃O⁺ from a dilute bath, whose free energy is +21 kJ/mol by ωB97M-V at 1 mol/L, from three waters round each.", "ωB97M-V": 42.7, "PBE0-D3(BJ)": 38.7, "r²SCAN-D4": 43.3, "LC-ωPBE-D3(BJ)": 41.8, "ωB97M-V in C-PCM": 36.7}, {"member": "H₃PO₄", "note": "Associative.", "ωB97M-V": 37.0, "PBE0-D3(BJ)": 33.3, "r²SCAN-D4": 36.6, "LC-ωPBE-D3(BJ)": 38.1, "ωB97M-V in C-PCM": 33.3}, {"member": "HCl", "note": "Associative. Its zero leaves out the coming together of Cl⁻ and H₃O⁺ from a dilute bath, whose free energy is +22 kJ/mol by ωB97M-V at 1 mol/L, from three waters round each. Its record lists a doubt.", "ωB97M-V": 33.3, "PBE0-D3(BJ)": 33.5, "r²SCAN-D4": 34.3, "LC-ωPBE-D3(BJ)": 34.3, "ωB97M-V in C-PCM": 33.5}, {"member": "H₂O₂, keeping its O–O bond", "note": "Associative. Its record lists a doubt.", "ωB97M-V": 33.7, "PBE0-D3(BJ)": 37.4, "r²SCAN-D4": 29.6, "LC-ωPBE-D3(BJ)": 39.7, "ωB97M-V in C-PCM": 31.5}]}, {"quantity": "the path's highest free energy above the separate reactants at 25 °C, in kJ/mol", "methods_and_checks": ["Each cluster is a free molecule, whose name gives the bond that breaks after a dash, or as atoms 1 and 2 of its SMILES, and one step's rate isn't a film's etch rate. The functionals' values are def2-TZVPD single points by PySCF 2.15.1, in SMD water unless another continuum is named, on B3LYP-D4's structures, which a learned potential proposed, and with B3LYP-D4's vibrations. Any CCSD(T) is Psi4 1.11's DLPNO, with MP2's correction to the basis limit and ωB97M-V's solvation. The separate reactants are the cluster alone, and the etchant with its waters, each at 1 mol/L but for water, which is pure. Every method's barrier is along the path whose top is the lowest found by ωB97M-V, though it may start from a minimum beside that path, and every method's highest free energy is on that same path, which needn't be the lowest by the other methods. These calculations missed their check against measurements. ωB97M-V's barriers are 13 kJ/mol (17%) off on average for molecules in water, and order 49 of 53 clearly different pairs rightly, but its differences are about as far off as the measured ones are large. Against films' etch rates it's 27 kJ/mol (30%) off for Si, Ge and their compounds, and 44 (54%) too low for metals' oxides. It orders only 24 of 35 clear pairs of films rightly, and wrongly makes nitride faster than silica in dilute HF, and Ge slower than Si in H₂O₂.", {"for": ["OH⁻", "H₃O⁺ (hydrolysis)"], "about": "Water's own path also runs in such a bath, so a barrier above water's doesn't mean that this etchant slows the step."}, {"for": ["H₃O⁺ (hydrolysis)"], "about": "H₃O⁺ has to stay beside the bond, and one of its own few waters attacks, so its barrier is probably higher than in a bath. "}, {"for": ["HF with H₃O⁺", "HCl"], "about": "The etchant's parts start together, and the cost of bringing them together from a dilute bath is left out."}], "members": [{"member": "water", "ωB97M-V": 17.4, "r²SCAN-D4": 11.6, "LC-ωPBE-D3(BJ)": 18.1, "ωB97M-V in C-PCM": 21.3}, {"member": "OH⁻", "ωB97M-V": -17.4, "PBE0-D3(BJ)": -11.1, "r²SCAN-D4": -19.4, "LC-ωPBE-D3(BJ)": -9.7, "ωB97M-V in C-PCM": -26.5}, {"member": "H₃O⁺ (hydrolysis)", "PBE0-D3(BJ)": 48.7, "r²SCAN-D4": 45.7, "LC-ωPBE-D3(BJ)": 55.9, "ωB97M-V in C-PCM": 65.0}, {"member": "HF", "ωB97M-V": 21.8, "PBE0-D3(BJ)": 24.0, "r²SCAN-D4": 15.3, "LC-ωPBE-D3(BJ)": 26.6, "ωB97M-V in C-PCM": 26.7}, {"member": "F⁻", "ωB97M-V": 18.3, "PBE0-D3(BJ)": 17.1, "r²SCAN-D4": 9.1, "LC-ωPBE-D3(BJ)": 24.7, "ωB97M-V in C-PCM": 12.9}, {"member": "HF₂⁻", "ωB97M-V": 30.8, "PBE0-D3(BJ)": 25.3, "r²SCAN-D4": 17.4, "ωB97M-V in C-PCM": 23.5}, {"member": "HF with H₃O⁺", "ωB97M-V": 28.4, "PBE0-D3(BJ)": 37.7, "r²SCAN-D4": 27.2, "LC-ωPBE-D3(BJ)": 36.1, "ωB97M-V in C-PCM": 36.7}, {"member": "H₃PO₄", "ωB97M-V": 15.5, "PBE0-D3(BJ)": 17.7, "r²SCAN-D4": 4.8, "LC-ωPBE-D3(BJ)": 20.0, "ωB97M-V in C-PCM": 20.8}, {"member": "HCl", "ωB97M-V": 24.9, "PBE0-D3(BJ)": 24.6, "r²SCAN-D4": 21.9, "LC-ωPBE-D3(BJ)": 26.6, "ωB97M-V in C-PCM": 30.0}, {"member": "H₂O₂, keeping its O–O bond", "ωB97M-V": 32.2, "PBE0-D3(BJ)": 37.0, "r²SCAN-D4": 18.7, "LC-ωPBE-D3(BJ)": 39.7, "ωB97M-V in C-PCM": 31.5}]}, {"quantity": "the free energy of the whole reaction with the neutral reagent, between separate molecules with no explicit water at 25 °C, in kJ/mol", "methods_and_checks": ["Each cluster is a free molecule, whose name gives the bond that breaks after a dash, or as atoms 1 and 2 of its SMILES, and one step's rate isn't a film's etch rate. The functionals' values are def2-TZVPD single points by PySCF 2.15.1, in SMD water unless another continuum is named, on B3LYP-D4's structures, which a learned potential proposed, and with B3LYP-D4's vibrations. Any CCSD(T) is Psi4 1.11's DLPNO, with MP2's correction to the basis limit and ωB97M-V's solvation. The separate reactants are the cluster alone, and the etchant with its waters, each at 1 mol/L but for water, which is pure.", "Against eight measured equilibria, ωB97M-V's net reactions are 28 kJ/mol (109%) too favourable for the four in which HF replaces a borate's OH, and 6 (47%) off on average for the rest.", {"for": ["HF"], "about": "Against the NBS tables (Wagman et al., J. Phys. Chem. Ref. Data 11, Suppl. 2, 1982), ωB97M-V in SMD hydrates a lone HF 14 kJ/mol (43%) too weakly, and a water 4 kJ/mol (16%) too strongly, which by itself makes the side with HF too high."}], "members": [{"member": "water", "ωB97M-V": -6.6, "PBE0-D3(BJ)": -6.8, "r²SCAN-D4": -8.3, "LC-ωPBE-D3(BJ)": -4.9, "CCSD(T)": -4.8, "ωB97M-V in C-PCM": -4.2}, {"member": "HF", "ωB97M-V": -11.1, "PBE0-D3(BJ)": -10.2, "r²SCAN-D4": -15.3, "LC-ωPBE-D3(BJ)": -8.7, "CCSD(T)": -6.9, "ωB97M-V in C-PCM": -4.9}, {"member": "H₃PO₄", "ωB97M-V": 15.4, "PBE0-D3(BJ)": 15.1, "r²SCAN-D4": 14.9, "LC-ωPBE-D3(BJ)": 15.8, "CCSD(T)": 16.9, "ωB97M-V in C-PCM": 23.2}, {"member": "HCl", "ωB97M-V": -21.9, "PBE0-D3(BJ)": -26.3, "r²SCAN-D4": -24.3, "LC-ωPBE-D3(BJ)": -18.5, "CCSD(T)": -18.8, "ωB97M-V in C-PCM": -16.1}, {"member": "H₂O₂, keeping its O–O bond", "ωB97M-V": 25.7, "PBE0-D3(BJ)": 26.1, "r²SCAN-D4": 20.4, "LC-ωPBE-D3(BJ)": 30.2, "CCSD(T)": 25.8, "ωB97M-V in C-PCM": 27.0}], "agreement": {"margin": 4.0, "all methods": {"on_each_member's_sign": {"agree": 5, "disagree": 0}, "on_each_pair's_order": {"agree": 8, "disagree": 0, "too_close_to_tell": 2}}, "PBE0-D3(BJ) against ωB97M-V": {"on_each_member's_sign": {"agree": 5, "disagree": 0}, "on_each_pair's_order": {"agree": 9, "disagree": 0, "too_close_to_tell": 1}, "mean_difference": -0.72, "mean_absolute_difference_as_percent_of_the_mean_size": 7.7, "mean_absolute_difference_in_changes_between_members_as_percent_of_their_mean_size": 9.3}, "r²SCAN-D4 against ωB97M-V": {"on_each_member's_sign": {"agree": 5, "disagree": 0}, "on_each_pair's_order": {"agree": 10, "disagree": 0}, "mean_difference": -2.82, "mean_absolute_difference_as_percent_of_the_mean_size": 17.5, "mean_absolute_difference_in_changes_between_members_as_percent_of_their_mean_size": 9.9}, "LC-ωPBE-D3(BJ) against ωB97M-V": {"on_each_member's_sign": {"agree": 5, "disagree": 0}, "on_each_pair's_order": {"agree": 9, "disagree": 0, "too_close_to_tell": 1}, "mean_difference": 2.48, "mean_absolute_difference_as_percent_of_the_mean_size": 15.4, "mean_absolute_difference_in_changes_between_members_as_percent_of_their_mean_size": 8.1}, "CCSD(T) against ωB97M-V": {"on_each_member's_sign": {"agree": 5, "disagree": 0}, "on_each_pair's_order": {"agree": 9, "disagree": 0, "too_close_to_tell": 1}, "mean_difference": 2.14, "mean_absolute_difference_as_percent_of_the_mean_size": 13.3, "mean_absolute_difference_in_changes_between_members_as_percent_of_their_mean_size": 8.1}, "ωB97M-V in C-PCM against ωB97M-V": {"on_each_member's_sign": {"agree": 5, "disagree": 0}, "on_each_pair's_order": {"agree": 8, "disagree": 0, "too_close_to_tell": 2}, "mean_difference": 4.7, "mean_absolute_difference_as_percent_of_the_mean_size": 29.1, "mean_absolute_difference_in_changes_between_members_as_percent_of_their_mean_size": 13.8}}}]}